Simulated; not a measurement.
{"formula": "BaFe2Se4", "space_group": "I4/m", "property": "infrared spectrum", "method": {"name": "r²SCAN, from the harmonic vibrations at Γ and the Born charges, with those charges from Berry phases, and with the electronic permittivity in HSE06", "program": "dft", "known_error": "In our tests of r²SCAN on 200 measured infrared and Raman lines of 41 crystals, half of the frequencies were within 1.6% and nine in ten within 7%, soft ones worst, but no intensity was compared with a measurement; none of those tests was on a magnet."}, "notes": ["In our tests HSE06's electronic permittivity was 5% below the measured one in MnO, and 7 to 25% below PBEsol+U's in four oxides.", "By symmetry, the optical modes are 2Ag + 3Bg + 2Eg, seen in Raman spectra alone; 2Au + 3Eu, seen in infrared spectra alone; and Bu, seen in neither.", "Only a few kinds of bond are examined in naming a mode's motion, so it may also stretch others.", "The lines are at their harmonic, transverse frequencies, and a negative one is imaginary. Stability away from Γ wasn't calculated. Intensities are areas, averaged over directions and for a mole of the formula as it's written. A relative one has the largest as 100, and is null where symmetry forbids the line. Brackets give the direction of the field that is absorbed. Only the main shares of the kinetic energy are given.", "The remaining notes are on the crystal's structure and ground state.", "A real form can lie above another if it is made at high pressure or temperature. DFT can also misrank two forms, as r²SCAN puts rutile above anatase, and hcp Co above bcc.", "r²SCAN can choose the wrong magnetic order, or give one to a crystal that really has none."], "caution": "Some of these results are doubtful; see the notes after them.", "structure": {"cell": {"a": 8.091, "c": 5.58}, "sites": [["Ba", "2a", 0, 0, 0], ["Fe", "4d", 0, 0.5, 0.25], ["Se", "8h", 0.1987, 0.3761, 0]], "relaxed_in": "r²SCAN", "starting_structure": "a calculated one from the Materials Project"}, "values": {"infrared_active_lines": 5, "strongest_line_cm-1": null, "as_calculated_for_the_unstable_structure": {"strongest_line_cm-1": 247, "its_intensity_km_per_mol": 295, "total_intensity_km_per_mol": 877, "highest_polar_longitudinal_frequency_cm-1": 300, "lines": [{"frequency_cm-1": -26, "symmetry": "Au (∥ c)", "relative_intensity": 24, "raman_active": false, "kinetic_energy": "Ba 76%, Se 18%"}, {"frequency_cm-1": 61, "symmetry": "Eu (⊥ c)", "relative_intensity": 69, "raman_active": false, "kinetic_energy": "Ba 69%, Se 21%"}, {"frequency_cm-1": 76, "symmetry": "Ag", "relative_intensity": null, "raman_active": true, "kinetic_energy": "Se 100%"}, {"frequency_cm-1": 95, "symmetry": "Eg", "relative_intensity": null, "raman_active": true, "kinetic_energy": "Se 68%, Fe 32%"}, {"frequency_cm-1": 108, "symmetry": "Bg", "relative_intensity": null, "raman_active": true, "kinetic_energy": "Se 100%"}, {"frequency_cm-1": 111, "symmetry": "Eu (⊥ c)", "relative_intensity": 7, "raman_active": false, "kinetic_energy": "Se 87%"}, {"frequency_cm-1": 157, "symmetry": "Bg", "relative_intensity": null, "raman_active": true, "kinetic_energy": "Se 78%, Fe 22%"}, {"frequency_cm-1": 161, "symmetry": "Bu", "relative_intensity": null, "raman_active": false, "kinetic_energy": "Se 100%"}, {"frequency_cm-1": 217, "symmetry": "Ag", "relative_intensity": null, "raman_active": true, "kinetic_energy": "Se 100%", "motion": "stretches Fe–Se"}, {"frequency_cm-1": 233, "symmetry": "Eg", "relative_intensity": null, "raman_active": true, "kinetic_energy": "Fe 68%, Se 32%", "motion": "stretches Fe–Se"}, {"frequency_cm-1": 247, "symmetry": "Au (∥ c)", "relative_intensity": 100, "raman_active": false, "kinetic_energy": "Fe 74%, Se 26%", "motion": "stretches Fe–Se"}, {"frequency_cm-1": 289, "symmetry": "Eu (⊥ c)", "relative_intensity": 98, "raman_active": false, "kinetic_energy": "Fe 65%, Se 35%", "motion": "stretches Fe–Se"}, {"frequency_cm-1": 310, "symmetry": "Bg", "relative_intensity": null, "raman_active": true, "kinetic_energy": "Fe 78%, Se 22%", "motion": "stretches Fe–Se"}]}}, "ground_state": {"method": "r²SCAN", "program": "dft", "energy_above_hull_meV_per_atom": 14, "magnetic_order": "antiferromagnetic"}, "notes_on_the_results": {"notes": ["The second strongest line, at 289 cm⁻¹, is 98% as strong as the strongest, so a small error could make them change places. No line or strength counts as a value, since the structure is unstable.", "The Born charges, as means over directions and each element's atoms, are 3.16 for Ba, 1.52 for Fe and −1.55 for Se. A line's dipole needn't follow from the mean Born charges, since their principal values run from 1.21 to 2.14 for Fe and from −2.08 to −0.82 for Se.", "An imaginary frequency means that in r²SCAN the crystal would distort along that vibration. Moving the atoms along the vibration at 26i cm⁻¹ would lower the space group to I4.", "The remaining notes are on the crystal's structure and ground state.", "The crystal lies 14 meV per atom above another structure of this formula, one from our own calculations in space group Cccm.", "Without a U, the gap in r²SCAN of a compound with moments on an open d shell can be several times too narrow."]}, "run_times": {"this_property": ["r²SCAN finite-difference Γ-point phonons with their ground state, 2 runs (7 atoms, spin-polarised): 1.9 min (160 k-points) and 5.7 min (500 k-points) on 16 vCPUs (AMD EPYC).", "r²SCAN single point with Berry-phase polarisation (7 atoms, 7×7×7 k-mesh, spin-polarised): 37 s on 4 vCPUs (AMD EPYC).", "r²SCAN single point with Berry-phase polarisation, 8 runs (7 atoms, 7×7×7 k-mesh, spin-polarised): 22 to 43 s each on 16 vCPUs, summing to 4.1 min.", "HSE06 single point (7 atoms, 45 k-points, spin-polarised): 26 s on 16 vCPUs (AMD EPYC).", "HSE06 DFPT permittivity and Born charges with their ground state (7 atoms, 45 k-points, further k-points of its own for the field's response, spin-polarised): 2.2 min on 32 vCPUs (AMD EPYC).", "Together these used 4.5 vCPU-hours."]}}